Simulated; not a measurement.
{"step": "CH3CHC(O)CHCCHCHCH* → CH3CHC(O)CHCCHCHC* + H*", "face": "Ru(0001)", "about": "Part of a network of reactions for the thermal atomic layer deposition of Ru on itself. The slab was cut from the crystal at rev-vdW-DF2's lattice (a = 2.711, c = 4.276 Å), and is 6.4 Å thick, with its lowest 50% of atoms held. In rev-vdW-DF2's tests of this slab with Cl, CO and an adatom, a finer k-mesh than the energies' moved an energy of adsorption by up to 0.01 eV (0.5%), a wider cell (where the site was the same) by 0.01 eV (0.6%), and more held layers by 0.07 eV (3.3%), where the percentages are of those energies' mean size.", "method": "Plane-wave PAW DFT in our DFT code. rev-vdW-DF2 made the structures and vibrations, from starts that learned potentials proposed, and r²SCAN+rVV10, optB88-vdW and RPBE are single points on those structures. optB88-vdW is close kin to rev-vdW-DF2, so their agreement shows little, and RPBE has no dispersion, so it binds large fragments too weakly. A star marks what is adsorbed. Each fragment is alone in its cell on a clean face, where a film that grows is crowded and rough. Energies are electronic, with no zero-point energy unless they say so. The slab is Ru64, with its lowest 32 atoms held, in a cell of 1.02 nm² by 22.5 Å, with a dipole correction. Its k-mesh is 2×2 shifted for structures and 3×3 shifted for energies, which are extrapolated from a Gaussian smearing of 0.2 eV. Each energy had a search for lower electronic states. rev-vdW-DF2's also tested for a magnet, and the other methods have spin only where it found one. Wavenumbers are with the slab held still, so by the reduced mass the stretch of a bond to one of its atoms is too low, by up to about half where that atom is much the lighter. Reactants and products are each at their lowest found, and apart, from runs that aren't among those timed here. Atoms count as bonded within 1.22 times the sum of their covalent radii plus 0.1 Å, and hollows of different stacking aren't told apart.", "search": "The learned potential PET-MAD began 18 scans and 40 guesses with the bonds half made, and refined the lowest, which it also tried at 24 other places. Another learned potential climbed from 32 copies of the lowest tops. DFT tried 1 of the lowest paths, and a lower one may exist. Moves between sites and conformers are taken to be faster than the step. One calculator jumped between all these structures, which is the likely cause of any warning on its trajectory's energy.", "known_errors": ["Against 15 barriers of small molecules on Ru, Rh, Ir and NiAl, derived from measurements (three are those of functionals that match molecular beams, one of them RPBE), the mean absolute error was 0.41 eV (46% of the mean size) in rev-vdW-DF2, 0.50 (55%) in r²SCAN+rVV10, 0.35 (39%) in optB88-vdW and 0.16 (18%) in RPBE. On average rev-vdW-DF2 put the 7 from the gas 0.56 eV (77%) too low, the 5 splittings on the surface 0.29 eV (31%) too low and the 3 recombinations 0.28 eV (22%) too high. In rev-vdW-DF2, 29 differences between them of over 0.2 eV (0.87 on average) were 58% off, and 86% had the right sign. So rev-vdW-DF2 missed our pass mark (0.2 eV and 25%, with differences under 50% off and 85% right in sign). RPBE met it. Trends between faces are barely tested. No measured case had a halogen, a precursor or a large ligand, or was on Mo or a silicide.", "A random 162 steps were searched again on PET-MAD alone, about three times as hard and from another seed. In rev-vdW-DF2 its top was over 0.1 eV lower (about 14% of a typical barrier) in 24, and that much higher in 11. Only 10 of the lower ones were converged saddles that lead to the products, and those were at most 0.5 eV lower.", "As a test of the program alone, VASP made r²SCAN+rVV10 single points on the same structures for 1099 steps of smaller fragments without spin. Its barriers differed from our DFT code's by a mean 0.004 eV (0.6% of their mean size), and by at most 0.03."], "outcome": "The top is a saddle that was converged on DFT's forces, with a negative curvature along its mode. DFT relaxations from its two sides gave the structures before and after it. Those could stop at 0.05 eV/Å, so either may be a shelf and no true minimum.", "top_above_the_reactants_eV": {"rev-vdW-DF2": 0.29, "r²SCAN+rVV10": 0.28, "optB88-vdW": 0.31, "RPBE": 0.29, "range": "0.03 eV, 10% of their mean size (0.03 eV without RPBE)"}, "reaction_energy_eV": {"rev-vdW-DF2": -0.33, "r²SCAN+rVV10": -0.39, "optB88-vdW": -0.29, "RPBE": -0.26, "range": "0.13 eV, 41% of their mean size (0.10 eV without RPBE)", "signs": "agree"}, "rates": {"about": "By transition-state theory, at kT/h over the highest in free energy of the top and the two sides, with no tunnelling, diffusion or count of equivalent paths. Where two fragments meet, a constant is per site, and is to be multiplied by both coverages. The adsorbate's atoms vibrate harmonically on a rigid slab, with imaginary modes and those under 50 cm⁻¹ raised to that, which understates the entropy of what is loosely bound.", "°C": [200, 300, 400], "forward": {"rev-vdW-DF2_zero_point_change_to_the_top_eV": -0.11, "rev-vdW-DF2_prefactor_over_the_top_at_300_°C_per_s": "1.0e+13", "log10_rate_constant_per_s": {"rev-vdW-DF2": [11.1, 11.5, 11.8], "r²SCAN+rVV10": [11.1, 11.5, 11.8], "optB88-vdW": [10.8, 11.2, 11.6], "RPBE": [11.0, 11.4, 11.7], "range": [0.3, 0.3, 0.2], "range_without_RPBE": [0.3, 0.3, 0.2]}}, "backward": {"rev-vdW-DF2_zero_point_change_to_the_top_eV": -0.01, "rev-vdW-DF2_prefactor_over_the_top_at_300_°C_per_s": "1.6e+13", "log10_rate_constant_per_s": {"rev-vdW-DF2": [6.7, 7.9, 8.7], "r²SCAN+rVV10": [6.1, 7.4, 8.3], "optB88-vdW": [6.8, 8.0, 8.8], "RPBE": [7.3, 8.4, 9.2], "range": [1.2, 1.0, 0.9], "range_without_RPBE": [0.7, 0.6, 0.5]}}}, "in_rev-vdW-DF2": {"apart": {"CH3CHC(O)CHCCHCHCH*": "C to 3 Ru (×2); C to 1 Ru (×4); O to 1 Ru", "CH3CHC(O)CHCCHCHC*": "C to 3 Ru (×2); C to 1 Ru (×5); O to 1 Ru", "H*": "H to 3 Ru"}, "along_the_path": {"before": {"eV_against_the_top_on_the_structures_mesh": -0.29, "parting_C1–H2_Å": 1.15, "bonded": "C to 3 Ru (×2); C to 1 Ru (×4); O to 1 Ru"}, "top": {"eV_against_the_top_on_the_structures_mesh": 0.0, "parting_C1–H2_Å": 1.59, "bonded": "C to 3 Ru (×2); H to 1 Ru; C to 1 Ru (×4); O to 1 Ru"}, "after": {"eV_against_the_top_on_the_structures_mesh": -0.56, "parting_C1–H2_Å": 2.75, "bonded": "C to 3 Ru (×2); H to 3 Ru; C to 1 Ru (×4); O to 1 Ru"}}, "at_the_top": {"bonds_to_the_slab_Å": {"C1–Ru(s)": [2.0, 2.03, 2.09], "H2–Ru(s)": [1.68], "C3–Ru(s)": [2.27], "C5–Ru(s)": [2.29], "C7–Ru(s)": [2.08, 2.33, 2.39], "C8–Ru(s)": [2.14], "O11–Ru(s)": [2.04], "C12–Ru(s)": [2.21]}, "own_bonds_Å": {"C1–C3": 1.43, "C3–C5": 1.47, "C5–C7": 1.45, "C7–C8": 1.45, "C8–C10": 1.47, "C10–O11": 1.32, "C10–C12": 1.46, "C12–C14": 1.51}, "bader_charge_e": -1.39, "bader_charges_e": {"C1": -0.43, "C3": -0.07, "C5": -0.1, "C7": -0.26, "C8": -0.13, "C10": 0.62, "O11": -1.05, "C12": -0.12, "C14": 0.03}, "work_function_eV": {"clean": 5.3, "with_it": 4.52}, "d_band_centre_of_the_bonded_atoms_when_clean_eV": -1.46, "largest_move_of_a_slab_atom_Å": 0.12, "wavenumbers_cm-1": "811i 79 117 183 202 228 245 284 313 326 345 369 390 401 436 448 522 528 546 602 641 710 759 801 828 837 865 964 972 1018 1028 1067 1120 1135 1162 1264 1287 1314 1341 1345 1353 1399 1427 1798 2883 2934 2967 2978 3008 3014 3053", "structure_Å": "C1 0.00 0.00 1.32; H2 -0.24 1.50 1.78; C3 -0.64 -0.97 2.15; H4 -1.42 -0.75 2.88; C5 0.12 -2.24 2.21; H6 -0.12 -2.96 3.00; C7 1.46 -2.12 1.67; C8 2.62 -2.85 2.11; H9 2.50 -3.73 2.76; C10 3.96 -2.24 2.09; O11 4.08 -0.93 2.04; C12 5.17 -3.06 2.25; H13 4.94 -4.08 2.58; C14 6.34 -2.44 2.98; H15 7.25 -3.05 2.85; H16 6.55 -1.42 2.61; H17 6.13 -2.36 4.06; Ru(s) -1.41 -0.83 0.02; Ru(s) 1.42 -0.77 0.09; Ru(s) -0.02 1.60 0.11; Ru(s) -0.04 -3.13 0.11; Ru(s) 2.70 -3.15 -0.01; Ru(s) 4.08 -0.74 0.01; Ru(s) 5.42 -3.14 0.05"}}, "run_times": ["a search for a fragment's poses with the learned potential PET-MAD (81 atoms): 502 s on 16 vCPUs (AMD EPYC).", "a search for a step's saddles with the learned potential PET-MAD (81 atoms): 352 s on 16 vCPUs (AMD EPYC).", "rev-vdW-DF2 search for a saddle and its ends in our DFT code, with the learned potential PET-MAD choosing the steps (81 atoms): 292 s on 16 vCPUs (AMD EPYC).", "rev-vdW-DF2 relaxation of a slab in our DFT code (64 atoms): 29 s on 16 vCPUs (AMD EPYC).", "rev-vdW-DF2 single point on a slab in our DFT code, with a search for lower electronic states, 3 runs (64 to 81 atoms): 16 to 310 s each on 16 vCPUs (AMD EPYC).", "r²SCAN+rVV10 single point on a slab in our DFT code, with a search for lower electronic states, 2 runs (64 to 81 atoms): 130 to 144 s each on 16 vCPUs (AMD EPYC).", "optB88-vdW single point on a slab in our DFT code, with a search for lower electronic states, 2 runs (64 to 81 atoms): 32 to 47 s each on 16 vCPUs (AMD EPYC).", "RPBE single point on a slab in our DFT code, with a search for lower electronic states, 2 runs (64 to 81 atoms): 24 to 54 s each on 16 vCPUs (AMD EPYC).", "searches for saddles and their ends with a learned potential, and not DFT (81 atoms): 16 s on one shared H100.", "rev-vdW-DF2 force constants of an adsorbate by finite differences in our DFT code, 3 runs (81 atoms): 342 to 492 s each on 16 vCPUs (AMD EPYC)."]}